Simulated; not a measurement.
{"formula": "Cu3Ga3Te4Se2", "space_group": "C2", "property": "point defect", "of": {"defect": "Se vacancy", "site": ["Se", "2a", 0, 0.2501, 0]}, "method": {"name": "r²SCAN+rVV10 supercell at one k-point, searched from several starting structures in PBEsol, corrected for its size, and set against HSE06's band edges", "program": "VASP 6.6.1, with our DFT code for the band edges and the permittivity, and pydefect 0.10.1 for the correction", "known_error": "Seven anion vacancies' levels were 0.6 eV from measured ones on average; formation energies were 0.5 eV off for Schottky and Frenkel pairs, nearly all in halides, and a like calculation of neutral oxygen vacancies was 0.8 eV off."}, "notes": ["Charges from +2 to −2 were calculated, in a supercell of 96 atoms whose images lie 11.7 Å apart. There, at one mean-value k-point, away from Γ, VASP relaxed 14 defect structures with PBEsol, and then, with r²SCAN+rVV10, the best at each charge that the defect held. A relaxation stops, often at its first step in the second functional, once it is predicted to gain under 4 meV more in the first or 8 meV in the second, and that gain is counted. One that runs out of steps may have up to 50 meV left. The size correction (after Kumagai and Oba) uses a static permittivity of 12.6 to 13.5 by axis. Of three sites it is on the one that is lowest at a charge of +2, by 0.08 and 0.25 eV in PBEsol. Its other charges were started only there, and on another site its levels may differ.", "Only the nearest neighbours are listed, so longer bonds may be left out.", "The remaining notes are on the crystal's structure and ground state.", "r²SCAN+rVV10 puts Cu's and Ag's filled d levels too high, so such a compound's gap is typically 0.6 to 1.1 eV too narrow, and can close.", "With spin–orbit coupling a gap in r²SCAN+rVV10 is usually too narrow, so it needn't be nearer the real one than the gap without."], "caution": "Some of these results are doubtful; see the notes after them.", "values": {"host_band_gap_eV": 1.31, "stable_charges": [0, -1, -2], "further_charges_may_be_stable": true, "transition_levels": [{"charges": "0/-1", "above_valence_band_eV": null, "below_conduction_band_eV": null}, {"charges": "-1/-2", "above_valence_band_eV": null, "below_conduction_band_eV": null}], "formation_energy_with_fermi_level_at_valence_band_top_eV": {"0": 1.89, "-1": null, "-2": 3.58}, "formation_energy_with_fermi_level_in_mid_gap_eV": 1.89, "growth_for_these_energies": {"favours_the_defect": "most", "chemical_potentials_from_elements_at_0_K_eV": {"Se": -0.89}, "in_equilibrium_with": ["the phases into which the crystal would decompose, in its place", "solid CuGaSe₂ from the Materials Project", "solid Cu₅Ga (structure by analogy)", "solid GaSe from the Materials Project"]}, "opposite_growth": {"chemical_potentials_from_elements_at_0_K_eV": {"Se": -0.48}, "in_equilibrium_with": ["the phases into which the crystal would decompose, in its place", "elemental Te", "solid CuGaSe₂ from the Materials Project", "solid CuGaTe₂ from the Materials Project"], "adds_to_formation_energy_eV": 0.41}, "unpaired_electrons": {"0": 0, "-1": 1, "-2": 0}}, "structure": {"cell": {"a": 35.382, "b": 5.875, "c": 5.86, "beta": 99.27}, "sites": [["Cu", "4c", 0.0363, 0, 0.2854], ["Cu", "4c", 0.1253, 0.5145, 0.3844], ["Cu", "4c", 0.2057, 0.5201, 0.9399], ["Ga", "4c", 0.0385, 0.498, 0.7887], ["Ga", "4c", 0.1246, 0.9961, 0.865], ["Ga", "4c", 0.2066, 0.9907, 0.4686], ["Te", "4c", 0.0812, 0.2501, 0.5629], ["Te", "4c", 0.0811, 0.7529, 0.0913], ["Te", "4c", 0.1663, 0.2633, 0.1652], ["Te", "4c", 0.2499, 0.2538, 0.7637], ["Se", "2a", 0, 0.2501, 0], ["Se", "2b", 0, 0.7478, 0.5], ["Se", "4c", 0.1649, 0.7494, 0.6637]], "relaxed_in": "r²SCAN+rVV10", "starting_structure": "a calculated one from the Materials Project"}, "ground_state": {"method": "r²SCAN+rVV10", "program": "our DFT code", "energy_above_hull_meV_per_atom": 17, "magnetic_order": "none"}, "notes_on_the_results": {"notes": ["Aligned by the mean electrostatic potential, HSE06's valence-band top lies 0.45 eV below r²SCAN+rVV10's, and its conduction-band bottom 0.22 eV above r²SCAN+rVV10's, whose gap is 0.64 eV with the supercell's settings. These values leave out spin–orbit coupling, which narrows the ground state's gap by 0.13 eV. Unless it is said below, a deep level stays put while those edges move, so its depth changes by that edge's shift.", "It isn't clear whether one of its orbitals shifts with a band edge from r²SCAN to HSE06, which leaves its level (−1/−2) unsettled.", "At a charge of 0, its 2 nearest Cu (at first 2.43 Å away) move about 0.65 Å outwards, and its 2 nearest Ga (at first 2.46 Å away) move about 0.45 Å inwards. At a charge of −1, with one unpaired electron and 55% of the atoms' spin on two Ga, two Cu and two Te, one Cu atom nearby moves 1.2 Å towards the site, and then has 1 Cu at 2.41 Å, 2 Ga at 2.54 to 2.62 Å and 2 Te at 2.68 to 2.82 Å, while one other Cu atom moves 1.2 Å towards the site. At a charge of −2, one Cu atom nearby moves 1.3 Å towards the site, and then has 1 Cu at 2.41 Å, 2 Ga at 2.48 to 2.57 Å and 2 Te at 2.69 to 2.84 Å, while one other Cu atom moves 1.2 Å towards the site.", "These energies put the crystal 17 meV per atom above its competing phases of other formulas, which is within the functional's error, so it is taken as level with them, which narrows the chemical potentials' range or fixes them.", "At a charge of −1 the defect can capture a hole from the valence-band top, which frees 0.69 eV. Its luminescence isn't settled, since its level (0/−1) turns on whether one of its orbitals moves with a band edge, which is in doubt, so these numbers are only for information. The atoms then rearrange, by 25.0 amu^½ Å in mass-weighted distance, and give 0.05 eV to phonons, so the emission peaks at 0.63 eV. An atom moves by 1.5 Å or more, so that distance is too long if a like site lies nearer. They relax too little within the cell for the phonons' energy to be told from noise, but by a classical estimate the band is 0.12 eV wide at half its height at 300 K. As it came, that energy is 20 meV, for a Huang–Rhys factor of 2.7, which is only for information. The two states' parabolas cross 1.9 eV up, which is the classical barrier to capture without light. Any error in HSE06's gap passes into these energies.", "These numbers aren't settled, and are only for information. With the Fermi level at the valence-band top, the formation energy came out at 2.58 eV at a charge of −1. Counted from the valence-band top, the runs put the level (0/−1) at 0.69 eV and the level (−1/−2) at 1.00 eV.", "The remaining notes are on the crystal's structure and ground state.", "The ground state's band edges weren't searched for again with spin–orbit coupling, so its gap with that may be too wide."]}, "run_times": {"this_property": ["Our DFT code, r²SCAN single point (24 atoms, 20 k-points): 29 s on 4 vCPUs (AMD EPYC 9R45).", "Our DFT code, r²SCAN single point (24 atoms, 80 k-points): 26 s on 16 vCPUs (AMD EPYC).", "Our DFT code, r²SCAN single point with band energies, 3 runs (24 atoms): from 54 s (35 k-points, bands at 4 k-points) to 5.1 min (42 k-points, bands at 62 k-points) on 4 vCPUs (Intel Xeon), summing to 7.1 min.", "Our DFT code, HSE06 single point with band energies (24 atoms, 25 k-points, bands at 1 k-point): 7.7 min on 32 vCPUs (Intel Xeon).", "Our DFT code, r²SCAN DFPT Γ-point phonons, permittivity and Born charges with their ground state (24 atoms, 80 k-points, further k-points of its own for the field's response): 12 min on 16 vCPUs (AMD EPYC).", "pydefect, finite-size charge corrections, 14 runs: 2 to 4 s each on 4 vCPUs, summing to 38 s.", "Its runs, timed or not, include those on the perfect crystal, and any on an element, but not those behind its hull of competing phases."]}}